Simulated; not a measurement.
{"formula": "CsKAgF6", "space_group": "C2", "property": "band gap", "method": {"name": "HSE06, without phonons or spin–orbit coupling", "program": "dft", "known_error": "We have no test on such magnets, and in our tests on 44 magnetic insulators of 3d metals HSE06 missed the measured gap by 0.7 eV on average."}, "notes": ["HSE06's band edges were sought on its k-mesh, at points where the ground state's bands lie at or near their edges, and where its own levels pointed to a narrower gap. So a place that symmetry doesn't fix is usually taken from those bands, and is only rough.", "Coordinates of k are in the reciprocal axes of the conventional cell.", "The remaining notes are on the crystal's structure and ground state.", "r²SCAN can choose the wrong magnetic order, or give one to a crystal that really has none."], "caution": "The crystal's structure or ground state is in some doubt; see the notes after the results.", "values": {"band_gap_eV": 2.2, "gap_type": "direct", "valence_top_at": "near k = (0.33, 0, −0.18)", "conduction_bottom_at": "near k = (0.33, 0, −0.18)", "least_direct_gap_eV": 2.2, "sizes_of_the_largest_moments_within_atomic_spheres_μB": {"Ag": 0.38, "F": 0.24}}, "structure": {"cell": {"a": 6.456, "b": 10.674, "c": 5.902, "beta": 89.48}, "sites": [["Cs", "2a", 0, 0, 0], ["K", "2b", 0, 0.3245, 0.5], ["Ag", "2b", 0, 0.6665, 0.5], ["F", "4c", 0.1295, 0.5381, 0.318], ["F", "4c", 0.1311, 0.7944, 0.318], ["F", "4c", 0.239, 0.1689, 0.2901]], "relaxed_in": "r²SCAN", "starting_structure": "a calculated one from the Alexandria database"}, "ground_state": {"method": "r²SCAN", "program": "dft", "energy_above_hull_meV_per_atom": 56, "band_gap_eV": 0.7, "magnetic_order": "ferromagnetic", "kind_of_order_is_decided_in_this_method": false}, "notes_on_the_results": {"notes": ["Both edges belong to the majority spin.", "The conduction bands are as low at the zone-boundary point k = (0, 0, 0.5), to within 0.01 eV.", "The remaining notes are on the crystal's structure and ground state.", "The magnetic order is undecided, since the lowest states are too close to rank with confidence."]}, "run_times": {"this_property": ["HSE06 single point with band energies (9 atoms, 36 k-points, bands at 5 k-points, spin-polarised): 29 s on 16 vCPUs (Intel Xeon)."]}}